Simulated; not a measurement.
{"formula": "LiC5H3O2N4·2H2O", "space_group": "P1", "property": "surface energy and band edges", "of": {"face": "(1 1 0)", "terminations": ["O, with O at 0.15 Å and C4H4ON3 at 0.48 Å beneath it as cut", "H, with LiO at 0.83 Å beneath it as cut"]}, "method": {"name": "r²SCAN+rVV10 on a slab", "program": "dft"}, "notes": ["The slab's two sides differ, so its energy and stress are their means, and any pair of numbers is in the order of the terminations.", "The slab is bare and stoichiometric. A learned potential (PET-OMat) chose its cut.", "The remaining notes are on the crystal's structure and ground state.", "The gap in r²SCAN+rVV10 is typically 20 to 30% too narrow, by our tests."], "caution": "Some of these results are doubtful; see the notes after them.", "values": {"mean_surface_energy_J_per_m2": null, "ionisation_energy_eV": null, "electron_affinity_eV": null}, "structure": {"cell": {"a": 4.434, "b": 5.44, "c": 8.351, "alpha": 105.48, "beta": 103.2, "gamma": 94.7}, "sites": [["Li", "1a", -0.0038, 0.0018, 0.0005], ["C", "1a", 0.1162, 0.6483, 0.5011], ["C", "1a", 0.2314, 0.6192, 0.7643], ["C", "1a", 0.7942, 0.9838, 0.5326], ["C", "1a", 0.93, 0.7681, 0.264], ["C", "1a", 0.9769, 0.822, 0.6062], ["O", "1a", 0.3772, 0.2153, 0.166], ["O", "1a", 0.6456, 0.1468, 0.6044], ["O", "1a", 0.7402, 0.2554, 0.9455], ["O", "1a", 0.8858, 0.7556, 0.1067], ["N", "1a", 0.0528, 0.8007, 0.7713], ["N", "1a", 0.1019, 0.6138, 0.3342], ["N", "1a", 0.2767, 0.5209, 0.6047], ["N", "1a", 0.7877, 0.9469, 0.3617], ["H", "1a", 0.3025, 0.3752, 0.2219], ["H", "1a", 0.3364, 0.5517, 0.8715], ["H", "1a", 0.4111, 0.3791, 0.5733], ["H", "1a", 0.4986, 0.2528, 0.0886], ["H", "1a", 0.6471, 0.0503, 0.2973], ["H", "1a", 0.6917, 0.2129, 0.8187], ["H", "1a", 0.8249, 0.4414, 0.993]], "relaxed_in": "r²SCAN+rVV10", "starting_structure": "a measured one from the Crystallography Open Database", "slab": {"atoms": 126, "thickness_A": 18.4, "surface_cell": {"a": 7.29, "b": 8.35, "gamma": 93.5}}}, "ground_state": {"method": "r²SCAN+rVV10", "program": "dft", "energy_above_hull_meV_per_atom": 81, "magnetic_order": "none"}, "notes_on_the_results": {"notes": ["Those differ slightly, which adds to the error of any difference between the runs, and can by itself fail a check.", "As cut, the slab has an electric field inside, from a polar cut or from charge that passes between its sides, and it wasn't relaxed. Another termination of this face needn't have one. Such a field tilts a slab's levels, and makes its energy depend on its thickness. So its figures are unreliable, and none is given as a value.", "The cut breaks 1.6 Li–O (1.97 Å) bonds per nm², besides 1.6 H···O (1.68 Å) hydrogen bonds, for the two new faces together.", "The remaining notes are on the crystal's structure and ground state.", "Its volume ends 5% smaller than in the measured structure from which it began. The calculation leaves out thermal and zero-point expansion."], "on_the_method": {"known_error": "None applies, since it gives no value."}}, "run_times": {"this_property": ["The learned potential PET-OMat, first guess at the structure, which DFT may not use (21 atoms): 12 s on 4 vCPUs (Intel Xeon).", "The learned potential PET-OMat, screening and relaxations of candidate slabs, 5 runs (at most 128 atoms): from 2.9 min (1 face) to 11 min (15 faces) on 16 vCPUs (Intel Xeon), summing to 28 min.", "r²SCAN+rVV10 single point, 18 runs: from 7 s (21 atoms, 81 k-points) to 5.5 min (126 atoms, 56 k-points, cell with vacuum) on 16 vCPUs, summing to 24 min.", "r²SCAN+rVV10 single point, 2 runs (84 atoms, cell with vacuum): 3.0 min (15 k-points) and 5.9 min (91 k-points) on 16 vCPUs.", "r²SCAN+rVV10 single point with band energies, 2 runs (21 atoms, bands at 1 k-point): 14 s (36 k-points) and 17 s (48 k-points) on 4 vCPUs (Intel Xeon).", "HSE06 single point with band energies (21 atoms, 36 k-points, bands at 4 k-points): 16 s on 16 vCPUs (Intel Xeon).", "Together these used 16 vCPU-hours.", "These runs were for 6 cuts of its faces together."]}}